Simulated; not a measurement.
{"formula": "C19H14F3OP", "space_group": "P-1", "property": "Bader charges", "method": {"name": "r²SCAN+rVV10, with Bader's analysis of the density", "program": "our DFT code", "known_error": "In our tests on over 100 crystals, our DFT code's and VASP's mean charges of an element differed by 0.01 e in the median, and by about 0.3 e at most, in perchlorates, where our DFT code's match a calculation with all the electrons."}, "notes": ["Sites are numbered by element in the order of the structure's list, and are given only where an element's atoms differ by 0.05 e or more.", "A Bader charge is not an oxidation state: in a salt it's usually smaller, and in an alloy it also counts how the atoms share the space.", "Our own script averages the atoms' charges, and gives any maximum of the density on a bond between two like atoms of a non-metal or metalloid to those atoms.", "The remaining notes are on the crystal's structure and ground state.", "In a crystal of molecules, the gap in r²SCAN+rVV10 was typically 35 to 45% narrower than by G₀W₀ in our tests."], "values": {"mean_charges_e": {"C": -0.04, "H": 0.07, "P": 3.2, "O": -1.5, "F": -0.68}, "charges_of_unlike_sites_e": {"C1": -0.03, "C2": -0.01, "C3": -0.03, "C4": -0.64, "C5": -0.04, "C6": -0.01, "C7": 1.84, "C8": -0.03, "C9": -0.04, "C10": -0.02, "C11": -0.7, "C12": -0.69, "C13": -0.04, "C14": -0.03, "C15": -0.06, "C16": -0.02, "C17": -0.03, "C18": -0.06, "C19": -0.04, "H1": 0.05, "H2": 0.06, "H3": 0.06, "H4": 0.1, "H5": 0.06, "H6": 0.07, "H7": 0.06, "H8": 0.1, "H9": 0.05, "H10": 0.07, "H11": 0.07, "H12": 0.07, "H13": 0.11, "H14": 0.11}, "mean_basin_volumes_Å3": {"C": 11.2, "H": 6.3, "P": 5.0, "O": 18.6, "F": 14.6}}, "structure": {"cell": {"a": 8.334, "b": 9.708, "c": 10.829, "alpha": 64.66, "beta": 76.17, "gamma": 73.14}, "sites": [["C", "2i", 0.0012, 0.2415, 0.0718], ["C", "2i", 0.0594, 0.78, 0.6932], ["C", "2i", 0.0524, 0.315, 0.7076], ["C", "2i", 0.1067, 0.7931, 0.8036], ["C", "2i", 0.0915, 0.1531, 0.7667], ["C", "2i", 0.0922, 0.2624, 0.2913], ["C", "2i", 0.1693, 0.8086, 0.556], ["C", "2i", 0.152, 0.2853, 0.056], ["C", "2i", 0.1599, 0.3943, 0.5963], ["C", "2i", 0.1987, 0.2937, 0.1667], ["C", "2i", 0.2393, 0.0702, 0.7156], ["C", "2i", 0.3267, 0.8064, 0.9664], ["C", "2i", 0.3297, 0.9122, 0.021], ["C", "2i", 0.3059, 0.3119, 0.5442], ["C", "2i", 0.3696, 0.6464, 0.0451], ["C", "2i", 0.3466, 0.1498, 0.6038], ["C", "2i", 0.3739, 0.8584, 0.1526], ["C", "2i", 0.418, 0.5924, 0.1747], ["C", "2i", 0.4194, 0.6991, 0.2287], ["H", "2i", 0.0051, 0.0911, 0.8508], ["H", "2i", 0.0329, 0.7662, 0.0149], ["H", "2i", 0.0633, 0.6206, 0.2537], ["H", "2i", 0.1299, 0.2677, 0.3778], ["H", "2i", 0.1284, 0.5204, 0.5486], ["H", "2i", 0.2328, 0.3112, 0.9576], ["H", "2i", 0.2985, 0.0365, 0.961], ["H", "2i", 0.319, 0.3198, 0.16], ["H", "2i", 0.3656, 0.5641, 0.0033], ["H", "2i", 0.3739, 0.9416, 0.1949], ["H", "2i", 0.3886, 0.3725, 0.4563], ["H", "2i", 0.4563, 0.6582, 0.3301], ["H", "2i", 0.4552, 0.4676, 0.2321], ["H", "2i", 0.4594, 0.0857, 0.5622], ["P", "2i", 0.2962, 0.8604, 0.7902], ["O", "2i", 0.4494, 0.7929, 0.7139], ["F", "2i", 0.0857, 0.8225, 0.4577], ["F", "2i", 0.2283, 0.9398, 0.5083], ["F", "2i", 0.3049, 0.6895, 0.5619]], "relaxed_in": "r²SCAN+rVV10", "starting_structure": "a measured one from the Crystallography Open Database"}, "ground_state": {"method": "r²SCAN+rVV10", "program": "our DFT code", "energy_above_hull_meV_per_atom": 221, "magnetic_order": "none"}, "notes_on_the_results": {"notes": ["The remaining notes are on the crystal's structure and ground state.", "Its volume ends 6% smaller than in the measured structure from which it began. The calculation leaves out thermal and zero-point expansion."]}, "run_times": {"this_property": ["Our DFT code, r²SCAN+rVV10 single point with Bader charges (76 atoms, 64 k-points): 54 s on 16 vCPUs (Intel Xeon)."]}}